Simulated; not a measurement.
{"formula": "Hf3ZrBN3", "space_group": "Pm-3m", "property": "relaxed structure and formation energy", "method": {"name": "r²SCAN", "program": "dft", "known_error": "On compounds other than oxides and halides in our tests, it missed measured formation enthalpies by 0.06 eV per atom and volumes by 1.6% on average. Its competing phases and elements may have used one too. Put on one zero, their energies agreed within 0.13 meV per atom in nine of ten, but about one magnetic run in fifty ended in another state."}, "notes": ["A learned potential took the relaxation's first steps, and DFT finished it. No distortion of lower symmetry was looked for, except any that an order of spins or orbitals brings, so the crystal may be unstable against one.", "The values with spin–orbit coupling rest on a further run, with no atom moved. All the others leave it out.", "The hull is built from a list of measured and predicted phases of these elements, in the same method. Most of those were relaxed by a learned potential and then loosely by DFT, which in a few left the potential's cell as it was.", "In our tests the cohesive energies of 22 transition metals missed by 0.4 eV per atom on average, and a compound carries its elements' errors in proportion.", "The states at the Fermi level are averaged over about 0.1 eV.", "Our list of phases has no other structure of this formula, so none was compared."], "values": {"formation_energy_eV_per_atom": -1.68, "energy_above_hull_meV_per_atom": 8, "cohesive_energy_eV_per_atom": 7.35, "band_gap_eV": 0.0, "states_at_fermi_level_per_eV_per_atom": 0.26, "unenhanced_sommerfeld_coefficient_mJ_per_K2_per_mol_of_atoms": 0.62, "density_g_per_cm3": 11.53, "volume_Å3_per_atom": 12.23, "magnetic_order": "none", "formation_energy_with_spin_orbit_eV_per_atom": -1.678, "band_gap_with_spin_orbit_eV": 0.0, "states_at_fermi_level_with_spin_orbit_per_eV_per_atom": 0.27, "dimensions_of_bonding": 3, "is_polar": false, "nearest_neighbours_Å": {"Hf–B": 2.3, "Hf–N": 2.3, "Zr–N": 2.3}, "neighbours": {"Hf": "2 B at 2.30 Å, 4 N at 2.30 Å, 8 Hf at 3.26 Å and 4 Zr at 3.26 Å [HfB₂N₄ octahedron]", "Zr": "6 N at 2.30 Å and 12 Hf at 3.26 Å [ZrN₆ octahedron]", "B": "6 Hf at 2.30 Å", "N": "4 Hf at 2.30 Å and 2 Zr at 2.30 Å"}, "lowest_mixture_of_other_formulas": [{"formula": "HfZrN2", "space_group": "P6_3/mmc", "share_of_atoms": 0.5, "formation_energy_eV_per_atom": -1.97, "structure_is_from": "Alexandria"}, {"formula": "Hf3N2", "space_group": "R-3m", "share_of_atoms": 0.312, "formation_energy_eV_per_atom": -1.608, "structure_is_from": "the Materials Project"}, {"formula": "HfB2", "space_group": "P6/mmm", "share_of_atoms": 0.188, "formation_energy_eV_per_atom": -1.07, "structure_is_from": "the Materials Project"}], "energy_above_that_mixture_meV_per_atom": 8}, "structure": {"cell": {"a": 4.608}, "sites": [["Hf", "3c", 0, 0.5, 0.5], ["Zr", "1a", 0, 0, 0], ["B", "1b", 0.5, 0.5, 0.5], ["N", "3d", 0.5, 0, 0]], "relaxed_in": "r²SCAN", "before_relaxation": {"source": "a calculated one, made by putting other elements into a structure from the Materials Project or the Crystallography Open Database and relaxing it with the learned potential PET-OMat", "space_group": "Pm-3m", "cell": {"a": 4.62}, "sites": [["Hf", "3c", 0, 0.5, 0.5], ["Zr", "1a", 0, 0, 0], ["B", "1b", 0.5, 0.5, 0.5], ["N", "3d", 0.5, 0, 0]]}}, "notes_on_the_results": {"notes": ["Through its 4 N, Hf shares edges with 4 Zr, and corners with 12 Hf (Hf–N–Hf 90 to 180°). Through its 6 N, Zr shares edges with 12 Hf, and corners with 6 Zr (Zr–N–Zr 180°). That count leaves out B.", "The formation energy is relative to hcp Hf, ω-Zr (lower in r²SCAN than its usual form), α-rhombohedral B and N₂ molecules.", "No lower state came from starting with parallel spins."]}, "run_times": {"relaxation_and_ground_state": ["r²SCAN single point, 5 runs (8 atoms): from 5 s (500 k-points, spin-polarised, light settings) to 8 s (500 k-points, light settings) on 4 vCPUs, summing to 34 s.", "r²SCAN relaxation (8 atoms, 500 k-points, 5 steps): 7 s on 4 vCPUs (Intel Xeon 6975P-C).", "r²SCAN single point with band energies (8 atoms, 500 k-points, bands at 91 k-points): 10 s on 4 vCPUs (Intel Xeon 6975P-C).", "r²SCAN single point with density of states (8 atoms, 256 k-points, 2,048-point k-mesh for the density of states): 6 s on 4 vCPUs (Intel Xeon 6975P-C).", "r²SCAN+SOC single point with density of states (8 atoms, 256 k-points, 2,048-point k-mesh for the density of states): 25 s on 4 vCPUs (AMD EPYC 9R45).", "Together these used 5.5 vCPU-minutes."]}}